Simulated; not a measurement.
{"formula": "Zr2Cr3Fe", "space_group": "C2/m", "property": "Bader charges", "method": {"name": "r²SCAN, with Bader's analysis of the density", "program": "our DFT code", "known_error": "In our tests on over 100 crystals, our DFT code's and VASP's mean charges of an element differed by 0.01 e in the median, and by about 0.3 e at most, in perchlorates, where our DFT code's match a calculation with all the electrons."}, "notes": ["A Bader charge is not an oxidation state: in a salt it's usually smaller, and in an alloy it also counts how the atoms share the space.", "Our own script averages the atoms' charges, and gives any maximum of the density on a bond between two like atoms of a non-metal or metalloid to those atoms.", "Electrons between the atoms, as in an electride, count as an atom's unless the density has a maximum there.", "The remaining notes are on the crystal's structure and ground state.", "r²SCAN puts the magnetic metals Cr, Fe and Co too low in energy beside many of their compounds, so one that has been made can seem unstable, most of all where that element is among its competing phases.", "r²SCAN can give a metal moments that are too large, or that the real one lacks, and can choose the wrong order.", "r²SCAN's large moments on Cr made several metals' volumes over 5% too large in our tests."], "caution": "The crystal's structure or ground state is in some doubt; see the notes after the results.", "values": {"mean_charges_e": {"Zr": 1.18, "Cr": -0.43, "Fe": -1.07}, "mean_basin_volumes_Å3": {"Zr": 15.7, "Cr": 16.1, "Fe": 17.7}}, "structure": {"cell": {"a": 8.645, "b": 5.369, "c": 5.24, "beta": 126.79}, "sites": [["Zr", "4i", 0.374, 0, 0.1255], ["Cr", "2a", 0, 0, 0], ["Cr", "4f", 0.25, 0.25, 0.5], ["Fe", "2c", 0, 0, 0.5]], "relaxed_in": "r²SCAN", "starting_structure": "a calculated one from the Alexandria database"}, "ground_state": {"method": "r²SCAN", "program": "our DFT code", "energy_above_hull_meV_per_atom": 124, "magnetic_order": "ferrimagnetic"}, "notes_on_the_results": {"notes": ["The remaining notes are on the crystal's structure and ground state.", "The crystal's relaxation began in space group R-3m with 6 atoms in the primitive cell, and didn't keep that symmetry.", "An estimate puts this formula's other structure higher. It rests on a stored DFT result in our DFT code's r²SCAN.", "A non-collinear magnetic order, of which none was calculated, is likely to be lower."]}, "run_times": {"this_property": ["Our DFT code, r²SCAN single point with Bader charges (6 atoms, 945 k-points, spin-polarised): 48 s on 16 vCPUs (AMD EPYC)."]}}